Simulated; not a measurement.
{"subject": "Diffusion of Ge in place of Si, with one Si vacancy, along the (113) twin boundary of TiSi2 (C54)", "series": ["Vacancies, alone or with a guest, diffusing along the (113) twin boundary of TiSi2 (C54), in which the moving element changes", "Diffusion of Ge in place of Si, with one Si vacancy, along grain boundaries of TiSi2 (C54), in which the boundary changes"], "method": "Plane-wave PAW r²SCAN, at a cutoff of 360 eV, with no spin–orbit coupling, zero-point energy, tunnelling or entropy. The periodic cell has 144 sites and one defect, 8.3 Å from its images. Its size is fixed, as are the atoms at its second boundary, 14.3 Å away. The perfect crystal's cell has 96 sites, and meshes that are about as dense. A learned potential proposed the defect's forms and the hops between them, some of several atoms at once, within about 4.5 Å of the boundary. An optimiser of ours then relaxed on r²SCAN's forces the forms that might be lowest, and the forms and saddles of the lowest routes, aiming at 0.03 eV/Å, on 5 k-points and with a Gaussian smearing of 0.25 eV. Those runs had no spin. It passed by those of the host's hops that the potential, corrected by the case's DFT results, put about 0.3 eV or more under their route's top. For some lesser hop it found only a path that stays under the route's top, and no saddle. Hops in which atoms pass from site to site in a ring round the cell, or that take an antisite about half its width from the rest of the defect, were left out. Each relaxed hop was traced from end to end, in steps that move no atom by more than about 1 Å, so a short one may have no points but its ends and its top. No frequencies were calculated. Each energy is a single point on 28 k-points, with a search for lower electronic states, extrapolated from a smearing of 0.15 eV. There the program solves a few k-points and interpolates to the rest, and the search's trials take a coarser mesh. The other methods are such single points on r²SCAN's deciding structures, on 28 k-points, scaled to their own volume of TiSi2: PBEsol (330 eV, lengths × 0.996) and RPBE (330 eV, lengths × 1.0114). Lengths, charges and moments are r²SCAN's. A route is a chain of hops that carries Ge on without end, at least partly along the named direction, and its migration barrier is its highest point over that defect's lowest form. A guest and its vacancy or extra atom travel together, within about half the cell's width, so routes on which they part are left out. Of the host's atoms only Si was sent from site to site, so forms and routes with antisites weren't sought, though any that turned up count. They could raise or lower the barrier. Each migration barrier counts from the lowest state in its own cell, so where the boundary binds the mover it can have a higher one than the crystal and still carry more.", "known_errors": "In random cases without a gap, a second search, twice as hard and on another potential, changed the easiest direction's value by 0.03 eV on average (2% of the mean value), and by over 0.1 eV in 4 of 32, and the other direction's by 0.02 eV on average (1% of the mean value), and by over 0.1 eV in 3 of 32. In tests, mostly of metals' grain boundaries, a new search in a cell of about twice the area changed the easiest direction's value by 0.15 eV on average (8% of the mean value), and by over 0.1 eV in 7 of 12, and the other direction's by 0.13 eV on average (6% of the mean value), and by over 0.1 eV in 3 of 11. One ordered boundary or interface at 0 K isn't a real one, which is more disordered and has many routes. ", "lab_check": "Too few measurements could be compared to pass or fail our migration barriers in conducting compounds. The mean error of r²SCAN was 1.56 eV for 3 loosely measured activation energies of guests in films of TiN (205% of their size, with all of ours too high). Such measurements disagree widely, and a film may have open gaps between its grains.", "clean_boundary": {"method": "r²SCAN", "crystal": "C54", "disorientation_deg": 68.98, "energy_J_m2": 1.369, "excess_volume_A": 0.21, "roomiest_hole_radius_A": 2.13, "roomiest_hole_radius_in_the_bulk_A": 1.74, "repeat_in_coincidence_cells": 1, "found_by": "A search of 7,218 trials on interatomic potentials, ranked by the learned PET-MAD, varied the grains' slide, the boundary's number of atoms and its repeat, at the crystal's composition. r²SCAN relaxed the lowest candidates, and this is the lowest of those that ended soundly, or the simplest that ties with it. Another form lies within 3% of its energy."}, "in_the_perfect_crystal": [{"defect": "Ge in place of Si, with one Si vacancy", "searched": {"PET-MAD": {"starts": 48, "forms": 21, "paths": 66}, "r²SCAN": {"forms": 8, "paths": 6}}, "forms": [{"form": "A", "Ge": {"neighbours_A": {"Ti": [2.56, 2.59, 2.7, 2.78, 2.81], "Si": [2.57, 2.67, 2.76, 2.84, 3.12, 3.13, 3.21, 3.24]}, "next_atom_beyond_those_A": 4.17, "Voronoi_volume_A3": 15.9, "from_the_nearest_Si_site_A": 0.05, "Bader_charge_e": -0.67}, "emptiest_Si_site_before_it_was_emptied": {"neighbours_A": {"Si": [2.52, 2.52, 2.67, 2.79, 2.79, 3.19, 3.19, 3.19, 3.19], "Ti": [2.55, 2.55, 2.74, 2.74, 2.78]}, "next_atom_beyond_those_A": 4.18, "Voronoi_volume_A3": 13.9}, "nearest_atom_to_that_site_now_A": 2.47, "Ge_to_that_A": 2.47, "over_the_lowest_form_eV": {"r²SCAN": 0.0}}, {"form": "B", "Ge": {"neighbours_A": {"Si": [2.51, 2.63, 2.79, 2.87, 3.09, 3.2, 3.23, 3.27], "Ti": [2.53, 2.58, 2.72, 2.73, 2.87]}, "next_atom_beyond_those_A": 4.1, "Voronoi_volume_A3": 15.5, "from_the_nearest_Si_site_A": 0.14, "Bader_charge_e": -0.77}, "emptiest_Si_site_before_it_was_emptied": {"neighbours_A": {"Si": [2.52, 2.52, 2.67, 2.79, 2.79, 3.19, 3.19, 3.19, 3.19], "Ti": [2.55, 2.55, 2.74, 2.74, 2.78]}, "next_atom_beyond_those_A": 4.18, "Voronoi_volume_A3": 13.9}, "nearest_atom_to_that_site_now_A": 2.53, "Ge_to_that_A": 2.65, "over_the_lowest_form_eV": {"r²SCAN": 0.03}}, {"form": "C", "Ge": {"neighbours_A": {"Si": [2.52, 2.52, 2.87, 2.88, 3.15, 3.15, 3.26, 3.26], "Ti": [2.59, 2.6, 2.71, 2.71, 2.9]}, "next_atom_beyond_those_A": 4.05, "Voronoi_volume_A3": 15.9, "from_the_nearest_Si_site_A": 0.13, "Bader_charge_e": -0.67}, "emptiest_Si_site_before_it_was_emptied": {"neighbours_A": {"Si": [2.52, 2.52, 2.67, 2.79, 2.79, 3.19, 3.19, 3.19, 3.19], "Ti": [2.55, 2.55, 2.74, 2.74, 2.78]}, "next_atom_beyond_those_A": 4.18, "Voronoi_volume_A3": 13.9}, "nearest_atom_to_that_site_now_A": 2.53, "Ge_to_that_A": 2.55, "over_the_lowest_form_eV": {"r²SCAN": 0.06}}, {"form": "D", "Ge": {"neighbours_A": {"Ti": [2.55, 2.55, 2.75, 2.76, 2.77], "Si": [2.58, 2.58, 2.74, 2.81, 2.81, 3.18, 3.18, 3.21, 3.21]}, "next_atom_beyond_those_A": 4.21, "Voronoi_volume_A3": 14.3, "from_the_nearest_Si_site_A": 0.02, "Bader_charge_e": -0.66}, "emptiest_Si_site_before_it_was_emptied": {"neighbours_A": {"Si": [2.52, 2.52, 2.67, 2.79, 2.79, 3.19, 3.19, 3.19, 3.19], "Ti": [2.55, 2.55, 2.74, 2.74, 2.78]}, "next_atom_beyond_those_A": 4.18, "Voronoi_volume_A3": 13.9}, "nearest_atom_to_that_site_now_A": 2.53, "Ge_to_that_A": 5.49, "over_the_lowest_form_eV": {"r²SCAN": 0.13}}, {"form": "E", "Ge": {"neighbours_A": {"Ti": [2.56, 2.56, 2.74, 2.76, 2.79], "Si": [2.57, 2.57, 2.76, 2.82, 2.83, 3.18, 3.18, 3.18, 3.23]}, "next_atom_beyond_those_A": 4.19, "Voronoi_volume_A3": 14.4, "from_the_nearest_Si_site_A": 0.01, "Bader_charge_e": -0.65}, "emptiest_Si_site_before_it_was_emptied": {"neighbours_A": {"Si": [2.52, 2.52, 2.67, 2.79, 2.79, 3.19, 3.19, 3.19, 3.19], "Ti": [2.55, 2.55, 2.74, 2.74, 2.78]}, "next_atom_beyond_those_A": 4.18, "Voronoi_volume_A3": 13.9}, "nearest_atom_to_that_site_now_A": 2.52, "Ge_to_that_A": 4.76, "over_the_lowest_form_eV": {"r²SCAN": 0.13}}], "main_hops": [{"hop": 1, "between_forms": ["B", "B"], "atoms_that_move_A": [["Ge", 2.51]], "Ge_at_the_top": {"neighbours_A": {"Si": [2.37, 2.38], "Ti": [2.52, 2.53, 2.53, 2.92, 2.94]}, "next_atom_beyond_those_A": 3.59, "Voronoi_volume_A3": 17.3, "Bader_charge_e": -0.93}, "top_over_its_two_ends_eV": {"r²SCAN": [0.33, 0.33]}, "top_over_the_lowest_form_eV": {"r²SCAN": 0.36}}, {"hop": 2, "between_forms": ["B", "one that isn't listed"], "atoms_that_move_A": [["Si", 2.62]], "Si_at_the_top": {"neighbours_A": {"Si": [2.3, 2.44], "Ti": [2.51, 2.52, 2.56, 2.68]}, "next_atom_beyond_those_A": 3.25, "Voronoi_volume_A3": 16.7, "Bader_charge_e": -0.75}, "top_over_the_lowest_form_eV": {"r²SCAN": 0.41}}, {"hop": 3, "between_forms": ["one that isn't listed", "D"], "atoms_that_move_A": [["Si", 2.56]], "Si_at_the_top": {"neighbours_A": {"Ti": [2.47, 2.47], "Si": [2.53, 2.54, 2.59, 2.59]}, "next_atom_beyond_those_A": 3.09, "Voronoi_volume_A3": 16.7, "Bader_charge_e": -0.59}, "top_over_the_lowest_form_eV": {"r²SCAN": 0.43}}, {"hop": 4, "between_forms": ["C", "E"], "atoms_that_move_A": [["Si", 2.61]], "Si_at_the_top": {"neighbours_A": {"Si": [2.3, 2.41], "Ti": [2.5, 2.52, 2.56, 2.7]}, "next_atom_beyond_those_A": 3.18, "Voronoi_volume_A3": 16.7, "Bader_charge_e": -0.76}, "top_over_its_two_ends_eV": {"r²SCAN": [0.38, 0.31]}, "top_over_the_lowest_form_eV": {"r²SCAN": 0.44}}, {"hop": 5, "between_forms": ["D", "E"], "atoms_that_move_A": [["Si", 2.64]], "Si_at_the_top": {"neighbours_A": {"Si": [2.3, 2.39], "Ti": [2.5, 2.52, 2.54, 2.73]}, "next_atom_beyond_those_A": 3.12, "Voronoi_volume_A3": 16.7, "Bader_charge_e": -0.74}, "top_over_its_two_ends_eV": {"r²SCAN": [0.4, 0.4]}, "top_over_the_lowest_form_eV": {"r²SCAN": 0.53}}], "lowest_route_in_any_direction": {"hops_in_a_repeat": 11, "repeat_A": 4.75, "highest_hop": 5, "migration_barrier_eV": {"r²SCAN": 0.53, "PBEsol": 0.63, "RPBE": 0.55}}}], "at_the_boundary": [{"defect": "Ge in place of Si, with one Si vacancy", "searched": {"PET-MAD": {"starts": 292, "forms": 352, "paths": 781}, "r²SCAN": {"forms": 66, "paths": 34, "further_tops_looked_at": 33}}, "forms": [{"form": "A", "Ge": {"height_A": 0.86, "neighbours_A": {"Si": [2.54, 2.87, 2.91, 2.99, 3.02, 3.13, 3.14, 3.2], "Ti": [2.6, 2.64, 2.84, 3.03]}, "next_atom_beyond_those_A": 3.39, "Voronoi_volume_A3": 17.3, "from_the_nearest_Si_site_A": 0.38, "Bader_charge_e": -0.48}, "emptiest_Si_site_before_it_was_emptied": {"height_A": 0.62, "neighbours_A": {"Si": [2.27, 2.4, 2.59, 2.65, 2.69], "Ti": [2.52, 2.62, 2.8, 2.91]}, "next_atom_beyond_those_A": 2.96, "Voronoi_volume_A3": 13.6}, "nearest_atom_to_that_site_now_A": 1.76, "Ge_to_that_A": 2.32, "over_the_lowest_form_eV": {"r²SCAN": 0.0}}, {"form": "B", "Ge": {"height_A": 0.86, "neighbours_A": {"Si": [2.52, 2.72, 2.96, 3.04, 3.05, 3.25], "Ti": [2.74, 2.78, 2.78, 2.95, 3.04]}, "next_atom_beyond_those_A": 3.32, "Voronoi_volume_A3": 17.5, "from_the_nearest_Si_site_A": 0.12, "Bader_charge_e": -0.48}, "emptiest_Si_site_before_it_was_emptied": {"height_A": 0.62, "neighbours_A": {"Si": [2.27, 2.4, 2.59, 2.65, 2.69], "Ti": [2.52, 2.62, 2.8, 2.91]}, "next_atom_beyond_those_A": 2.96, "Voronoi_volume_A3": 13.6}, "nearest_atom_to_that_site_now_A": 1.44, "Ge_to_that_A": 2.6, "host_atoms_well_off_their_sites": 2, "over_the_lowest_form_eV": {"r²SCAN": 0.01}}, {"form": "C", "Ge": {"height_A": 0.85, "neighbours_A": {"Si": [2.57, 2.66, 2.84, 2.97, 3.03, 3.16], "Ti": [2.72, 2.73, 2.78, 2.96, 3.03]}, "next_atom_beyond_those_A": 3.3, "Voronoi_volume_A3": 16.8, "from_the_nearest_Si_site_A": 0.14, "Bader_charge_e": -0.52}, "emptiest_Si_site_before_it_was_emptied": {"height_A": 0.62, "neighbours_A": {"Si": [2.27, 2.4, 2.59, 2.65, 2.69], "Ti": [2.52, 2.62, 2.8, 2.91]}, "next_atom_beyond_those_A": 2.96, "Voronoi_volume_A3": 13.6}, "nearest_atom_to_that_site_now_A": 1.71, "Ge_to_that_A": 2.55, "host_atoms_well_off_their_sites": 1, "over_the_lowest_form_eV": {"r²SCAN": 0.02}}, {"form": "D", "Ge": {"height_A": 0.52, "neighbours_A": {"Si": [2.44, 2.47, 2.73, 2.84], "Ti": [2.51, 2.61, 2.64, 2.88]}, "next_atom_beyond_those_A": 3.39, "Voronoi_volume_A3": 16.2, "from_the_nearest_Si_site_A": 0.59, "Bader_charge_e": -0.72}, "emptiest_Si_site_before_it_was_emptied": {"height_A": 0.62, "neighbours_A": {"Si": [2.27, 2.4, 2.59, 2.65, 2.69], "Ti": [2.52, 2.62, 2.8, 2.91]}, "next_atom_beyond_those_A": 2.96, "Voronoi_volume_A3": 13.6}, "nearest_atom_to_that_site_now_A": 1.66, "Ge_to_that_A": 4.93, "host_atoms_well_off_their_sites": 2, "over_the_lowest_form_eV": {"r²SCAN": 0.46}}, {"form": "E", "Ge": {"height_A": 0.07, "neighbours_A": {"Si": [2.47, 2.49, 2.55, 2.79], "Ti": [2.63, 2.71, 2.95]}, "next_atom_beyond_those_A": 3.15, "Voronoi_volume_A3": 17.1, "from_the_nearest_Si_site_A": 1.33, "Bader_charge_e": -0.41}, "emptiest_Si_site_before_it_was_emptied": {"height_A": 0.62, "neighbours_A": {"Si": [2.27, 2.4, 2.59, 2.65, 2.69], "Ti": [2.52, 2.62, 2.8, 2.91]}, "next_atom_beyond_those_A": 2.96, "Voronoi_volume_A3": 13.6}, "nearest_atom_to_that_site_now_A": 1.79, "Ge_to_that_A": 2.1, "host_atoms_well_off_their_sites": 3, "over_the_lowest_form_eV": {"r²SCAN": 0.46}}, {"form": "F", "Ge": {"height_A": 0.97, "neighbours_A": {"Si": [2.61, 2.67, 2.84, 2.87, 3.06, 3.18, 3.22, 3.25, 3.31, 3.36], "Ti": [2.71, 2.72, 2.73, 2.9, 2.95]}, "next_atom_beyond_those_A": 3.76, "Voronoi_volume_A3": 16.5, "from_the_nearest_Si_site_A": 0.06, "Bader_charge_e": -0.57}, "emptiest_Si_site_before_it_was_emptied": {"height_A": 2.15, "neighbours_A": {"Ti": [2.51, 2.56, 2.7, 2.74, 2.78], "Si": [2.54, 2.54, 2.77, 2.78, 3.14, 3.17, 3.19, 3.21, 3.28]}, "next_atom_beyond_those_A": 3.75, "Voronoi_volume_A3": 14.6}, "nearest_atom_to_that_site_now_A": 1.46, "Ge_to_that_A": 3.12, "host_atoms_well_off_their_sites": 1, "over_the_lowest_form_eV": {"r²SCAN": 0.6}}, {"form": "G", "Ge": {"height_A": 2.63, "neighbours_A": {"Si": [2.47, 2.52, 2.76, 2.88, 2.94], "Ti": [2.61, 2.64, 2.73, 2.82, 2.83]}, "next_atom_beyond_those_A": 3.19, "Voronoi_volume_A3": 15.0, "from_the_nearest_Si_site_A": 0.09, "Bader_charge_e": -0.65}, "emptiest_Si_site_before_it_was_emptied": {"height_A": 0.5, "neighbours_A": {"Ti": [2.44, 2.47, 2.63, 2.68], "Si": [2.5, 2.55, 2.65, 2.7]}, "next_atom_beyond_those_A": 3.1, "Voronoi_volume_A3": 14.4}, "nearest_atom_to_that_site_now_A": 2.37, "Ge_to_that_A": 4.4, "over_the_lowest_form_eV": {"r²SCAN": 0.65}}, {"form": "H", "Ge": {"height_A": 1.67, "neighbours_A": {"Ti": [2.55, 2.6, 2.72, 2.83, 3.09, 3.14], "Si": [2.57, 2.66, 2.82, 2.89, 2.95]}, "next_atom_beyond_those_A": 3.32, "Voronoi_volume_A3": 16.0, "from_the_nearest_Si_site_A": 0.19, "Bader_charge_e": -0.67}, "emptiest_Si_site_before_it_was_emptied": {"height_A": 1.64, "neighbours_A": {"Si": [2.27, 2.42, 2.54, 2.7, 2.78, 2.91], "Ti": [2.45, 2.59, 2.73]}, "next_atom_beyond_those_A": 2.96, "Voronoi_volume_A3": 13.6}, "nearest_atom_to_that_site_now_A": 1.93, "Ge_to_that_A": 2.97, "over_the_lowest_form_eV": {"r²SCAN": 0.69}}, {"form": "I", "Ge": {"height_A": 0.97, "neighbours_A": {"Si": [2.64, 2.67, 2.82, 2.83, 2.86, 3.09, 3.19, 3.19, 3.29, 3.36, 3.36], "Ti": [2.7, 2.71, 2.83, 2.86, 2.99]}, "next_atom_beyond_those_A": 4.11, "Voronoi_volume_A3": 16.0, "from_the_nearest_Si_site_A": 0.1, "Bader_charge_e": -0.45}, "emptiest_Si_site_before_it_was_emptied": {"height_A": 1.64, "neighbours_A": {"Si": [2.27, 2.42, 2.54, 2.7, 2.78, 2.91], "Ti": [2.45, 2.59, 2.73]}, "next_atom_beyond_those_A": 2.96, "Voronoi_volume_A3": 13.6}, "nearest_atom_to_that_site_now_A": 1.82, "Ge_to_that_A": 3.83, "host_atoms_well_off_their_sites": 1, "over_the_lowest_form_eV": {"r²SCAN": 0.92}}, {"form": "J", "Ge": {"height_A": 1.77, "neighbours_A": {"Ti": [2.54, 2.69, 2.76, 3.04, 3.15], "Si": [2.6, 2.85, 2.91, 3.02, 3.19]}, "next_atom_beyond_those_A": 3.33, "Voronoi_volume_A3": 18.4, "from_the_nearest_Si_site_A": 0.66, "Bader_charge_e": -0.58}, "emptiest_Si_site_before_it_was_emptied": {"height_A": 2.69, "neighbours_A": {"Si": [2.42, 2.49, 2.59, 2.84, 2.88], "Ti": [2.57, 2.65, 2.65, 2.79, 2.8]}, "next_atom_beyond_those_A": 3.18, "Voronoi_volume_A3": 14.1}, "nearest_atom_to_that_site_now_A": 2.0, "Ge_to_that_A": 2.0, "over_the_lowest_form_eV": {"r²SCAN": 1.44}}], "main_hops": [{"hop": 1, "between_forms": ["D", "E"], "atoms_that_move_A": [["Si", 1.54], ["Ge", 1.32]], "Ge_at_the_top": {"height_A": 0.04, "neighbours_A": {"Si": [2.41, 2.52, 2.54, 2.63], "Ti": [2.54, 2.74]}, "next_atom_beyond_those_A": 3.08, "Voronoi_volume_A3": 16.9, "Bader_charge_e": -0.49}, "top_over_its_two_ends_eV": {"r²SCAN": [0.43, 0.43]}, "top_over_the_lowest_form_eV": {"r²SCAN": 0.89}}, {"hop": 2, "between_forms": ["I", "F"], "atoms_that_move_A": [["Si", 1.75]], "Si_at_the_top": {"height_A": 1.51, "neighbours_A": {"Si": [2.3, 2.48], "Ti": [2.43, 2.46, 2.58]}, "next_atom_beyond_those_A": 3.01, "Voronoi_volume_A3": 15.5, "Bader_charge_e": -0.67}, "top_over_its_two_ends_eV": {"r²SCAN": [0.23, 0.55]}, "top_over_the_lowest_form_eV": {"r²SCAN": 1.15}}, {"hop": 3, "between_forms": ["one that isn't listed", "E"], "atoms_that_move_A": [["Si", 2.48], ["Ge", 2.16], ["Si", 1.86], ["Si", 1.57]], "Ge_at_the_top": {"height_A": 0.78, "neighbours_A": {"Si": [2.39, 2.41, 2.53, 2.68], "Ti": [2.58, 2.67, 2.8]}, "next_atom_beyond_those_A": 3.21, "Voronoi_volume_A3": 15.5, "Bader_charge_e": -0.75}, "top_over_the_lowest_form_eV": {"r²SCAN": 1.44}}, {"hop": 4, "between_forms": ["G", "J"], "atoms_that_move_A": [["Si", 2.36], ["Ge", 1.92]], "Ge_at_the_top": {"height_A": 2.27, "neighbours_A": {"Si": [2.47, 2.61, 2.74], "Ti": [2.48, 2.55]}, "next_atom_beyond_those_A": 3.11, "Voronoi_volume_A3": 18.5, "Bader_charge_e": -0.65}, "top_over_its_two_ends_eV": {"r²SCAN": [0.82, 0.02]}, "top_over_the_lowest_form_eV": {"r²SCAN": 1.46}}, {"hop": 5, "between_forms": ["J", "H"], "atoms_that_move_A": [["Si", 2.28]], "Si_at_the_top": {"height_A": 1.91, "neighbours_A": {"Si": [2.46, 2.48, 2.62], "Ti": [2.47, 2.55, 2.9], "Ge": [2.68]}, "next_atom_beyond_those_A": 3.29, "Voronoi_volume_A3": 16.6, "Bader_charge_e": -0.44}, "top_over_its_two_ends_eV": {"r²SCAN": [0.09, 0.84]}, "top_over_the_lowest_form_eV": {"r²SCAN": 1.53}}], "lowest_route_along_[1-10]": {"highest_hop": 2, "migration_barrier_eV": {"r²SCAN": 1.15, "PBEsol": 1.21, "RPBE": 1.08}}, "lowest_route_along_the_normal_to_[1-10]": {"highest_hop": 5, "migration_barrier_eV": {"r²SCAN": 1.53, "PBEsol": 1.62, "RPBE": 1.45}}}], "result": {"in the perfect crystal": {"migration_barrier_eV": {"r²SCAN": 0.53, "PBEsol": 0.63, "RPBE": 0.55}}, "along [1-10]": {"migration_barrier_eV": {"r²SCAN": 1.15, "PBEsol": 1.21, "RPBE": 1.08}}, "along the normal to [1-10]": {"migration_barrier_eV": {"r²SCAN": 1.53, "PBEsol": 1.62, "RPBE": 1.45}}, "segregation_energy_eV_negative_if_bound": {"r²SCAN": -1.98, "PBEsol": -2.16, "RPBE": -1.92}, "easiest_top_over_the_lowest_state_in_the_perfect_crystal_eV": {"r²SCAN": -0.83, "PBEsol": -0.95, "RPBE": -0.84}, "easiest_direction_less_the_perfect_crystal_eV": {"r²SCAN": 0.63, "PBEsol": 0.58, "RPBE": 0.53}, "agreement": "The methods agree on the sign. In r²SCAN, PBEsol and RPBE the migration barrier is higher along the boundary. They span 0.10 eV, or 16% of the largest.", "with_the_segregation_energy_counted": {"about": "That difference plus the segregation energy is the change in the activation energy of the flux that this defect carries, while it's dilute and in equilibrium with the perfect crystal. A strongly bound one soon fills its sites, and then gains less. Another defect may carry more.", "easiest_direction_less_the_perfect_crystal_eV": {"r²SCAN": -1.35, "PBEsol": -1.58, "RPBE": -1.39}, "agreement": "The methods agree on the sign. In r²SCAN, PBEsol and RPBE that flux has a lower activation energy along the boundary. They span 0.23 eV, or 15% of the largest."}, "log10_rates": {"about": "The common logarithm of (kT/h) exp(−E/kT), per second, with that migration barrier as E. The prefactor is assumed, and entropies and correlation are left out, so it may be off by a few powers of ten. It's for a defect that is already there.", "at_100_C": {"easiest direction": {"r²SCAN": -2.6, "PBEsol": -3.5, "RPBE": -1.7, "spread": 1.8}, "perfect crystal": {"r²SCAN": 5.7, "PBEsol": 4.4, "RPBE": 5.5, "spread": 1.3}}, "at_400_C": {"easiest direction": {"r²SCAN": 4.5, "PBEsol": 4.1, "RPBE": 5.1, "spread": 1.0}, "perfect crystal": {"r²SCAN": 9.2, "PBEsol": 8.4, "RPBE": 9.0, "spread": 0.8}}}}, "structures": {"of": "Ge in place of Si, with one Si vacancy, at the boundary, relaxed in r²SCAN", "cell_A": [[9.5151, 0.0, 0.0], [3.6002, 7.5218, 0.0], [0.0, 0.0, 28.5201]], "boundary_at_z_A": 14.26, "symbols": "Ti Ti Ti Ti Ti Ti Ti Ti Si Si Si Si Si Si Si Si Si Si Si Si Ti Ti Ti Ti Ti Ti Ti Ti Ti Ti Ti Ti Ti Ti Ti Ti Ti Ti Ti Ti Ti Ti Ti Ti Ti Ti Ti Ti Ti Ti Ti Ti Ti Ti Ti Ti Ti Ti Ti Ti Si Si Si Si Si Si Si Si Si Si Si Si Si Si Si Si Si Si Si Si Si Si Si Si Si Si Si Si Si Si Si Si Si Si Si Si Si Si Si Si Si Si Si Si Si Si Si Si Si Si Si Si Si Si Si Si Si Si Si Si Si Si Si Si Si Si Si Si Si Si Si Si Si Si Si Si Si Si Si Si Si Si Ge", "lowest_form_A": [[-0.02, 3.61, 1.32], [1.09, 0.76, 1.96], [3.6, 1.86, 27.32], [2.4, 4.92, 28.02], [4.74, 3.61, 1.32], [5.85, 0.76, 1.96], [8.36, 1.86, 27.32], [7.16, 4.92, 28.02], [0.09, 6.03, 0.62], [2.33, 2.71, 0.8], [2.41, 7.12, 0.99], [1.09, 3.11, 26.73], [-0.12, 5.99, 26.88], [1.19, 0.91, 28.02], [4.85, 6.03, 0.62], [7.09, 2.71, 0.8], [7.17, 7.12, 0.99], [5.85, 3.11, 26.73], [4.64, 5.99, 26.88], [5.94, 0.91, 28.02], [2.36, 7.07, 3.67], [3.5, 4.18, 4.32], [1.13, 2.99, 6.07], [2.3, 0.09, 6.66], [3.51, 6.42, 8.41], [-0.07, 3.52, 9.02], [2.26, 2.34, 10.74], [2.31, 6.96, 11.39], [-0.15, 5.7, 13.12], [1.27, 2.74, 13.72], [3.71, 3.87, 15.67], [2.58, 6.67, 16.27], [1.27, 0.44, 17.93], [0.13, 3.31, 18.56], [2.47, 4.54, 20.32], [1.3, 7.44, 20.89], [0.06, 1.13, 22.65], [3.64, 4.04, 23.24], [1.26, 5.24, 24.98], [1.22, 0.69, 25.58], [7.12, 7.07, 3.68], [8.26, 4.18, 4.33], [5.89, 2.98, 6.07], [7.05, 0.1, 6.67], [8.26, 6.42, 8.42], [4.68, 3.52, 9.03], [7.07, 2.31, 10.81], [7.08, 6.89, 11.33], [4.57, 5.76, 13.14], [5.79, 2.72, 13.75], [8.45, 3.7, 15.46], [7.39, 6.72, 16.19], [6.05, 0.39, 17.88], [4.91, 3.31, 18.52], [7.24, 4.52, 20.28], [6.07, 7.44, 20.88], [4.82, 1.13, 22.63], [8.39, 4.04, 23.25], [6.01, 5.24, 24.97], [5.98, 0.69, 25.58], [2.34, 4.87, 2.14], [3.52, 1.91, 2.77], [0.02, 5.93, 3.02], [1.15, 3.09, 3.52], [1.1, 0.74, 4.5], [1.14, 5.35, 5.14], [3.54, 1.84, 5.29], [3.55, 6.47, 5.86], [3.48, 4.16, 6.87], [-0.11, 1.25, 7.46], [1.16, 5.26, 7.64], [2.34, 2.37, 8.21], [2.25, 0.07, 9.21], [2.28, 4.69, 9.81], [-0.07, 1.16, 9.98], [-0.04, 5.76, 10.58], [-0.12, 3.47, 11.6], [1.06, 0.57, 12.13], [2.31, 4.6, 12.35], [3.62, 1.6, 12.63], [2.04, 7.04, 13.86], [3.55, 1.5, 14.9], [1.41, 4.86, 14.96], [1.35, 2.68, 16.38], [0.14, 5.54, 16.95], [3.62, 1.53, 17.28], [2.49, 4.44, 17.8], [2.53, 6.78, 18.77], [2.49, 2.16, 19.39], [0.08, 5.67, 19.49], [0.06, 1.06, 20.1], [0.11, 3.38, 21.1], [3.7, 6.3, 21.68], [2.42, 2.27, 21.88], [1.24, 5.18, 22.44], [1.3, 7.5, 23.44], [1.28, 2.89, 24.06], [3.6, 6.41, 24.2], [3.58, 1.79, 24.77], [3.63, 4.05, 25.82], [2.41, 7.05, 26.36], [7.09, 4.87, 2.14], [8.27, 1.91, 2.77], [4.78, 5.93, 3.02], [5.9, 3.09, 3.53], [5.85, 0.74, 4.51], [5.89, 5.35, 5.15], [8.29, 1.83, 5.29], [8.31, 6.46, 5.87], [8.23, 4.15, 6.88], [4.65, 1.25, 7.46], [5.92, 5.26, 7.65], [7.09, 2.36, 8.24], [7.02, 0.04, 9.23], [7.02, 4.66, 9.85], [4.71, 1.15, 9.98], [4.72, 5.8, 10.57], [4.64, 3.54, 11.6], [5.88, 0.53, 12.19], [7.15, 4.48, 12.46], [8.26, 1.97, 13.18], [6.97, 6.76, 13.75], [6.09, 4.84, 15.03], [5.99, 0.38, 15.14], [6.15, 2.59, 16.32], [4.94, 5.62, 17.03], [8.38, 1.58, 17.14], [7.29, 4.4, 17.71], [7.29, 6.75, 18.73], [7.29, 2.14, 19.31], [4.84, 5.67, 19.52], [4.83, 1.05, 20.07], [4.88, 3.37, 21.08], [8.46, 6.28, 21.67], [7.17, 2.28, 21.85], [6.0, 5.18, 22.42], [6.06, 7.49, 23.43], [6.04, 2.88, 24.05], [8.35, 6.42, 24.19], [8.33, 1.79, 24.78], [8.38, 4.05, 25.82], [7.16, 7.05, 26.36], [0.86, 0.53, 15.12]], "top_of_the_easiest_route_A": [[-0.02, 3.61, 1.32], [1.09, 0.76, 1.96], [3.6, 1.86, 27.32], [2.4, 4.92, 28.02], [4.74, 3.61, 1.32], [5.85, 0.76, 1.96], [8.36, 1.86, 27.32], [7.16, 4.92, 28.02], [0.09, 6.03, 0.62], [2.33, 2.71, 0.8], [2.41, 7.12, 0.99], [1.09, 3.11, 26.73], [-0.12, 5.99, 26.88], [1.19, 0.91, 28.02], [4.85, 6.03, 0.62], [7.09, 2.71, 0.8], [7.17, 7.12, 0.99], [5.85, 3.11, 26.73], [4.64, 5.99, 26.88], [5.94, 0.91, 28.02], [2.38, 7.05, 3.67], [3.53, 4.15, 4.31], [1.18, 2.95, 6.05], [2.35, 0.04, 6.65], [3.58, 6.36, 8.39], [0.01, 3.44, 8.98], [2.31, 2.27, 10.72], [2.35, 6.76, 11.28], [0.06, 5.63, 13.0], [1.19, 2.7, 13.8], [3.61, 3.95, 15.59], [2.48, 6.81, 16.2], [1.2, 0.5, 17.95], [0.05, 3.38, 18.55], [2.41, 4.59, 20.31], [1.24, 7.48, 20.88], [0.02, 1.17, 22.65], [3.6, 4.08, 23.26], [1.24, 5.26, 24.97], [1.2, 0.7, 25.58], [7.14, 7.05, 3.68], [8.29, 4.16, 4.31], [5.94, 2.94, 6.06], [7.1, 0.05, 6.64], [8.33, 6.35, 8.4], [4.75, 3.45, 9.02], [7.18, 2.2, 10.83], [7.23, 6.73, 11.3], [4.77, 5.92, 13.06], [5.85, 2.73, 13.8], [8.36, 3.95, 15.51], [7.27, 6.8, 16.25], [5.96, 0.49, 17.88], [4.81, 3.39, 18.56], [7.17, 4.58, 20.29], [6.0, 7.49, 20.89], [4.78, 1.16, 22.64], [8.35, 4.08, 23.25], [6.0, 5.26, 24.97], [5.96, 0.7, 25.58], [2.35, 4.86, 2.14], [3.52, 1.89, 2.77], [0.04, 5.92, 3.02], [1.17, 3.07, 3.51], [1.13, 0.71, 4.5], [1.17, 5.31, 5.13], [3.58, 1.8, 5.28], [3.6, 6.42, 5.84], [3.54, 4.1, 6.86], [-0.06, 1.19, 7.41], [1.22, 5.21, 7.62], [2.41, 2.3, 8.18], [2.32, 0.0, 9.23], [2.37, 4.6, 9.79], [0.04, 1.03, 9.89], [0.07, 5.7, 10.49], [-0.05, 3.45, 11.55], [2.87, 1.05, 12.75], [2.59, 4.41, 12.49], [2.34, 6.66, 13.74], [3.71, 1.55, 14.83], [1.27, 4.87, 15.08], [1.26, 2.7, 16.39], [0.05, 5.64, 17.02], [3.53, 1.64, 17.23], [2.42, 4.49, 17.77], [2.45, 6.85, 18.73], [2.43, 2.22, 19.39], [0.02, 5.73, 19.52], [-0.01, 1.12, 20.1], [0.06, 3.43, 21.1], [3.64, 6.34, 21.68], [2.37, 2.33, 21.88], [1.19, 5.22, 22.44], [1.27, 7.53, 23.43], [1.24, 2.91, 24.06], [3.57, 6.44, 24.2], [3.55, 1.81, 24.78], [3.61, 4.06, 25.83], [2.4, 7.06, 26.37], [7.1, 4.86, 2.14], [8.28, 1.89, 2.76], [4.8, 5.92, 3.02], [5.93, 3.07, 3.52], [5.88, 0.71, 4.5], [5.93, 5.31, 5.14], [8.33, 1.8, 5.27], [8.36, 6.42, 5.85], [8.29, 4.1, 6.86], [4.71, 1.19, 7.46], [5.99, 5.2, 7.64], [7.15, 2.3, 8.23], [7.07, 0.0, 9.17], [7.1, 4.56, 9.82], [4.79, 1.09, 10.01], [4.82, 5.72, 10.56], [4.72, 3.42, 11.58], [5.9, 0.51, 12.24], [7.31, 4.34, 12.51], [9.41, 1.13, 12.36], [7.34, 6.49, 13.79], [8.25, 1.59, 14.61], [5.98, 4.9, 15.07], [5.94, 0.42, 15.08], [6.01, 2.72, 16.4], [4.81, 5.66, 17.05], [8.31, 1.66, 17.12], [7.18, 4.49, 17.74], [7.22, 6.83, 18.76], [7.2, 2.21, 19.34], [4.77, 5.73, 19.54], [4.76, 1.12, 20.08], [4.81, 3.42, 21.1], [8.4, 6.33, 21.68], [7.13, 2.33, 21.86], [5.95, 5.22, 22.43], [6.03, 7.53, 23.44], [6.0, 2.91, 24.06], [8.33, 6.44, 24.2], [8.31, 1.81, 24.78], [8.37, 4.06, 25.83], [7.15, 7.06, 26.37], [1.21, 0.34, 15.26]]}, "run_times": ["search for forms and paths on the learned potential PET-MAD, 2 runs (143 atoms): 51 to 3,486 s each on 16 vCPUs (AMD EPYC 9755, Intel Xeon).", "r²SCAN relaxations of forms, paths and saddles in the DFT code, 27 runs (143 atoms): 12 to 173 s each on one H100.", "force constants on the learned potential PET-MAD, from which DFT's optimiser starts, 24 runs (143 atoms): 38 to 362 s each on 8 vCPUs (AMD EPYC, AMD EPYC 9755, Intel Xeon).", "search for forms and paths on the learned potential PET-MAD, 23 runs (95 to 143 atoms): 2 to 1,723 s each on 8 vCPUs (AMD EPYC, AMD EPYC 9755, Intel Xeon).", "r²SCAN relaxations of forms, paths and saddles in the DFT code, 9 runs (95 to 143 atoms): 200 to 3,911 s each on 8 vCPUs (AMD EPYC 9755).", "r²SCAN single point, with a search for lower electronic states, in the DFT code, 15 runs (143 atoms): 28 to 44 s each on one H100.", "PBEsol stresses of the perfect crystal, for its lattice, in the DFT code (6 atoms): 76 s on 16 vCPUs (AMD EPYC).", "PBEsol single point, with a search for lower electronic states, in the DFT code, 5 runs (143 to 144 atoms): 19 to 20 s each on one H100.", "RPBE stresses of the perfect crystal, for its lattice, in the DFT code (6 atoms): 59 s on 16 vCPUs (AMD EPYC).", "RPBE single point, with a search for lower electronic states, in the DFT code, 5 runs (143 to 144 atoms): 17 to 25 s each on one H100.", "r²SCAN single point, with a search for lower electronic states, in the DFT code (144 atoms): 26 s on one H200.", "r²SCAN single point, with a search for lower electronic states, in the DFT code, 11 runs (95 to 96 atoms): 278 to 570 s each on 8 vCPUs (AMD EPYC, AMD EPYC 9755).", "PBEsol single point, with a search for lower electronic states, in the DFT code, 4 runs (95 to 96 atoms): 115 to 249 s each on 8 vCPUs (AMD EPYC, AMD EPYC 9755).", "RPBE single point, with a search for lower electronic states, in the DFT code, 4 runs (95 to 96 atoms): 99 to 169 s each on 8 vCPUs (AMD EPYC, AMD EPYC 9755)."]}